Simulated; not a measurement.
{"formula": "Nb2Ni3Ru3", "space_group": "Pmmm", "property": "Mössbauer parameters", "of": {"nucleus": "99Ru"}, "method": {"name": "r²SCAN", "program": "dft", "known_error": "In our tests its isomer shifts missed 11 measured ones by 0.06 mm/s on average, of a range of 1.9."}, "notes": ["The parameters are for atoms at rest. Velocities are for the γ ray of 89.4 keV. The coupling is eQVzz, for the excited level's tabulated quadrupole moment Q of +231 mb (Stone, IAEA, INDC(NDS)-0833, 2021). A site's number counts its element's sites in the structure's order.", "The hyperfine field rests on the calculated magnetic order, leaves out its orbital and dipolar parts, which can be as large, and isn't given as a value. In our tests on two oxides, with parallel spins, it was 0.9 and 2.9 times the measured one.", "The isomer shift is against Ru metal, from the density at the nucleus by a straight line that is fitted to the measured shifts of 11 sites. Four of those are complex ions, which we calculated in salts of our own choice. We haven't compared this nucleus's calculated couplings with measured ones.", "The gradients are those of the magnetic state, whose order, uneven filling of the orbitals or slight distortion can give a site a gradient or an asymmetry that the structure's symmetry forbids.", "Where the asymmetry is near 1, the signs and Vzz's axis say little."], "caution": "The crystal's structure or ground state is in some doubt; see the notes after the results.", "structure": {"cell": {"a": 3.775, "b": 3.831, "c": 7.362}, "sites": [["Nb", "2q", 0, 0, 0.2472], ["Ni", "1e", 0, 0.5, 0], ["Ni", "2t", 0.5, 0.5, 0.2451], ["Ru", "1b", 0.5, 0, 0], ["Ru", "1d", 0.5, 0, 0.5], ["Ru", "1g", 0, 0.5, 0.5]], "relaxed_in": "r²SCAN", "starting_structure": "a calculated one from the Alexandria database"}, "values": {"sites": {"Ru1": {"isomer_shift_mm_per_s": 0.0, "quadrupole_coupling_mm_per_s": -0.47, "Vzz_1e21_V_per_m2": -6.01, "asymmetry": 0.03, "Vzz_axis": "along b", "contact_hyperfine_field_T": null}, "Ru2": {"isomer_shift_mm_per_s": 0.05, "quadrupole_coupling_mm_per_s": -0.27, "Vzz_1e21_V_per_m2": -3.49, "asymmetry": 0.72, "Vzz_axis": "along b", "contact_hyperfine_field_T": null}, "Ru3": {"isomer_shift_mm_per_s": 0.03, "quadrupole_coupling_mm_per_s": 0.15, "Vzz_1e21_V_per_m2": 1.92, "asymmetry": 0.84, "Vzz_axis": "along c", "contact_hyperfine_field_T": null}}, "mean_isomer_shift_mm_per_s": 0.03}, "ground_state": {"method": "r²SCAN", "program": "dft", "energy_above_hull_meV_per_atom": 3, "magnetic_order": "ferromagnetic", "kind_of_order_is_decided_in_this_method": false}, "notes_on_the_results": {"notes": ["At Ru1 the calculation gives a contact hyperfine field of −4.3 T, counted as positive along the crystal's net spin moment.", "At Ru2 the calculation gives a contact hyperfine field of −2.1 T, counted as positive along the crystal's net spin moment.", "At Ru3 the calculation gives a contact hyperfine field of −4.3 T, counted as positive along the crystal's net spin moment.", "By Löwdin's projections, Ru1's d orbitals hold 7.43 electrons, and dxy + dx²−y² − (dxz + dyz)/2 − dz² is +0.01, with z along the axis of Vzz; Ru2's d orbitals hold 7.33 electrons, and dxy + dx²−y² − (dxz + dyz)/2 − dz² is +0.05, with z along the axis of Vzz; Ru3's d orbitals hold 7.33 electrons, and dxy + dx²−y² − (dxz + dyz)/2 − dz² is −0.09, with z along the axis of Vzz. These counts move charge from anions to cations, so they compare only between sites with like neighbours, and to about 0.03 electron. A positive imbalance makes Vzz more positive, but uneven p orbitals, which aren't counted, often outweigh it.", "The remaining notes are on the crystal's structure and ground state.", "The magnetic order is undecided, since the lowest states are too close to rank with confidence. DFT often gives a metal weak moments that the real one lacks, so this one's may not be real."]}, "run_times": {"this_property": ["r²SCAN single point with electric field gradients, 2 runs (8 atoms, spin-polarised): 77 s (1,764 k-points) and 2.3 min (3,600 k-points) on 16 vCPUs (AMD EPYC).", "r²SCAN single point (8 atoms, 810 k-points, spin-polarised): 50 s on 16 vCPUs (AMD EPYC).", "Together these used 71 vCPU-minutes."]}}